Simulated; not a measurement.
{"formula": "Ga2S3", "space_group": "Cc", "property": "point defect", "of": {"defect": "interstitial Ga"}, "method": {"name": "r²SCAN supercell at one k-point, searched from several starting structures in PBEsol, corrected for its size, and set against HSE06's band edges", "program": "VASP 6.6.1, with our DFT code for the band edges and the permittivity, and pydefect 0.10.1 for the correction", "known_error": "This sort of defect wasn't checked systematically, but donors' levels deeper than 0.1 eV were 0.4 eV from measured ones on average, and anion vacancies' 0.6 eV; formation energies were 0.5 eV off for Schottky and Frenkel pairs, nearly all in halides, and a like calculation of neutral oxygen vacancies was 0.8 eV off."}, "notes": ["Charges from +3 to −3 were calculated, in a supercell of 50 atoms whose images lie 9.7 Å apart. There, at one mean-value k-point, away from Γ, VASP relaxed 18 defect structures with PBEsol, and then, with r²SCAN, the best at each charge that the defect held. A relaxation stops, often at its first step in the second functional, once it is predicted to gain under 4 meV more in the first or 8 meV in the second, and that gain is counted. One that runs out of steps may have up to 50 meV left. The size correction (after Kumagai and Oba) uses a static permittivity of 7.8 to 11.7 by axis.", "The remaining notes are on the crystal's structure and ground state.", "The gap in r²SCAN is typically 20 to 30% too narrow, by our tests."], "caution": "Some of these results are doubtful; see the notes after them.", "structure": {"cell": {"a": 11.254, "b": 6.459, "c": 7.059, "beta": 121.07}, "sites": [["Ga", "4a", 0, 0.0663, 0], ["Ga", "4a", 0.159, 0.4024, 0.4902], ["S", "4a", 0.0304, 0.4128, 0.1076], ["S", "4a", 0.202, 0.0894, 0.6343], ["S", "4a", 0.3631, 0.4129, 0.117]], "relaxed_in": "r²SCAN", "starting_structure": "a measured one from the Crystallography Open Database"}, "values": {"host_band_gap_eV": 2.94, "stable_charges": [3, 1, 0, -1, -3], "further_charges_may_be_stable": true, "transition_levels": [{"charges": "+3/+1", "above_valence_band_eV": 1.39, "below_conduction_band_eV": 1.55}, {"charges": "+1/0", "above_valence_band_eV": 2.25, "below_conduction_band_eV": 0.7}, {"charges": "0/-1", "above_valence_band_eV": 2.37, "below_conduction_band_eV": 0.58}, {"charges": "-1/-3", "above_valence_band_eV": 2.94, "below_conduction_band_eV": 0.0}], "formation_energy_with_fermi_level_at_valence_band_top_eV": {"+3": -1.87, "+2": -0.38, "+1": 0.91, "0": 3.15, "-1": 5.52, "-2": 8.71, "-3": 11.4}, "formation_energy_with_fermi_level_in_mid_gap_eV": 2.38, "growth_for_these_energies": {"favours_the_defect": "most", "chemical_potentials_from_elements_at_0_K_eV": {"Ga": -0.6}, "in_equilibrium_with": ["solid GaS from the Materials Project"]}, "opposite_growth": {"chemical_potentials_from_elements_at_0_K_eV": {"Ga": -2.03}, "in_equilibrium_with": ["elemental S"], "adds_to_formation_energy_eV": 1.43}, "unpaired_electrons": {"+3": 0, "+1": 0, "0": 1, "-1": 0, "-3": 0}, "capture_of_a_carrier": {"charge_before": 2, "captures": "hole", "zero_phonon_line_eV": 1.49, "relaxation_energy_eV": 0.8, "mean_phonon_energy_meV": 32, "huang_rhys_factor": 25.2, "classical_barrier_to_nonradiative_capture_eV": 0.15, "emission_peak_if_radiative_eV": 0.69, "emission_width_at_300_K_eV": 0.51}}, "ground_state": {"method": "r²SCAN", "program": "our DFT code", "energy_above_hull_meV_per_atom": 0, "magnetic_order": "none"}, "notes_on_the_results": {"notes": ["Aligned by the mean electrostatic potential, HSE06's valence-band top lies 0.42 eV below r²SCAN's, and its conduction-band bottom 0.20 eV above r²SCAN's, whose gap is 2.33 eV with the supercell's settings. Unless it is said below, a deep level stays put while those edges move, so its depth changes by that edge's shift.", "The level (+3/+1) takes more than one electron at once, but there the charge +2 lies 0.10 eV higher, so near that a negative U isn't shown. The level (−1/−3) takes more than one electron at once (negative U), and there the charge −2 lies 0.25 eV higher.", "At a charge of +3, it has 4 S at 2.28 to 2.35 Å. At a charge of +1, it has 3 S at 2.38 to 2.61 Å and 1 Ga at 2.78 Å. At a charge of 0, with one unpaired electron and 62% of the atoms' spin on two Ga and two S, it has 3 S at 2.35 to 2.43 Å and 2 Ga at 2.43 to 2.73 Å, and one S atom has moved 0.9 Å off its site. At a charge of −1, it has 2 S at 2.36 to 2.41 Å and 2 Ga at 2.38 to 2.45 Å, and 2 S atoms have moved 0.9 to 1.0 Å off their sites. At a charge of −3, it has 2 S at 2.32 to 2.35 Å and 3 Ga at 2.45 to 2.64 Å, and one S atom has moved 1.2 Å away from it.", "From its element at 0 K, whatever else that would form, it costs 0.60 eV less.", "At a charge of +2 the defect can capture a hole from the valence-band top, which frees 1.49 eV. The atoms then move, by 3.0 amu^½ Å in mass-weighted distance, and give 0.80 eV to phonons, so the emission peaks at 0.69 eV. Of that relaxation, 0.12 eV is the correction for the cell's size, mostly for the ions' polarisation beyond it. The motion and its forces are only those within the cell. By the forces that set off that motion, the phonons' mean energy is 32 meV, and so the Huang–Rhys factor is 25. That makes the band 0.37 eV wide at half its height in the cold, and 0.51 eV at 300 K. The two states' parabolas cross 0.15 eV up, which is the classical barrier to capture without light. Any error in HSE06's gap passes into these energies. This capture is at the level (+3/+2), 1.49 eV above the valence-band top and 1.46 eV below the conduction-band bottom. That isn't among the levels above, since the state at a charge of +2 misses being stable by 0.10 eV where it comes nearest. In that state, with one unpaired electron and 42% of the atoms' spin on one Ga, it has 4 S at 2.44 to 2.53 Å. Stiff modes rule the phonons' mean energy, so the Huang–Rhys factor is a lower bound. In our tests in GaN, this method's emission peaks were 0.15 to 0.9 eV too low.", "That near the conduction-band bottom, and at so high a charge, (−1/−3) may not lie in the gap at all, given the error of the correction for the cell's size.", "With the Fermi level less than 0.62 eV above the valence-band top its energy is below zero, so it would form until it had pushed the Fermi level back.", "The size correction reaches 2.3 eV, so the energy at a charge of +3 is less sure. The level (−1/−3) lies inside r²SCAN's own conduction band, and would leave the gap if it moved with that edge to HSE06's. The charge 0 is stable by only 0.06 eV, which is within this method's error, so it may not be stable at all. Each charge's spin was chosen in PBEsol, at a k-point that splits degenerate levels, so a higher one may be the true one. Only its likeliest places were calculated, so a lower one may have been missed. Only the nearest neighbours are listed, so longer bonds may be left out. HSE06 often makes so wide a gap too narrow, by a few tenths of an eV or, in the widest, by over 2 eV, so levels may lie further from one edge or both than is given, and one just inside the true gap may be missed. The edges' error also passes into the formation energies of charged states, and of those with a shallow or localised carrier."]}, "run_times": {"this_property": ["Our DFT code, r²SCAN single point (10 atoms, 48 k-points): 10 s on 4 vCPUs (AMD EPYC).", "Our DFT code, HSE06 single point with band energies (10 atoms, 48 k-points, bands at 3 k-points): 65 s on 16 vCPUs (AMD EPYC).", "Our DFT code, r²SCAN single point with band energies (10 atoms, 100 k-points, bands at 4 k-points): 10 s on 4 vCPUs (AMD EPYC).", "Our DFT code, r²SCAN DFPT Γ-point phonons, permittivity and Born charges with their ground state (10 atoms, 72 k-points, further k-points of its own for the field's response): 42 s on 16 vCPUs (AMD EPYC).", "pydefect, finite-size charge corrections, 24 runs: 2 to 3 s each on 4 vCPUs, summing to 61 s.", "Its runs, timed or not, include those on the perfect crystal, and any on an element, but not those behind its hull of competing phases."]}}